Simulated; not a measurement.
{"formula": "K3LaNd2Te6", "space_group": "C2/m", "property": "relaxed structure and formation energy", "method": {"name": "r²SCAN+rVV10", "program": "our DFT code"}, "notes": ["A learned potential took the relaxation's first steps, and DFT finished it. No distortion of lower symmetry was looked for, except any that an order of spins or orbitals brings, so the crystal may be unstable against one.", "The values with spin–orbit coupling rest on a further run, with no atom moved. All the others leave it out. In our tests on six compounds, our DFT code and VASP differed by 0.01 eV per atom on average in the coupling's effect on the formation energy.", "The hull is built from a list of measured and predicted phases of these elements, in the same method. Most of those were relaxed by a learned potential and then loosely by DFT, which in a few left the potential's cell as it was.", "A label such as K1 counts that element's sites, in the structure's order.", "The formation energy is relative to bcc K, double hcp La, double hcp Nd and trigonal Te.", "Our list of phases has no other structure of this formula, so none was compared.", "Nd is calculated as trivalent, with its 4f electrons held in the core, so their moment and levels are left out. Its PAW file is pslibrary's, regenerated with an added f projector that was set by agreement with VASP.", "Holding 4f in the core leaves false steps in formation energy from one lanthanide to the next. The energy above the hull mostly cancels these steps. A frozen 4f shell overstates the lanthanides' contraction. In our r²SCAN tests against measured cells, insulators' volumes were typically 2% too large with Pr or Nd and 1 to 2% too small with Dy to Tm, against 0.5% too large with Y, La or Lu.", "The gap in r²SCAN+rVV10 is typically 20 to 30% too narrow, by our tests.", "With spin–orbit coupling a gap in r²SCAN+rVV10 is usually too narrow, so it needn't be nearer the real one than the gap without.", "Its values with spin–orbit coupling are our DFT code's without it, plus the changes that VASP finds in r²SCAN, since our DFT code can't add it with our PAW files that hold 4f electrons in the core."], "structure": {"cell": {"a": 7.997, "b": 13.851, "c": 8.528, "beta": 108.22}, "sites": [["K", "2a", 0, 0, 0], ["K", "4g", 0, 0.3344, 0], ["La", "2d", 0, 0.5, 0.5], ["Nd", "4h", 0, 0.1668, 0.5], ["Te", "4i", 0.2356, 0, 0.719], ["Te", "8j", 0.2418, 0.3314, 0.7193]], "relaxed_in": "r²SCAN+rVV10", "before_relaxation": {"source": "a calculated one from the Alexandria database", "space_group": "C2/m", "cell": {"a": 8.055, "b": 13.952, "c": 8.677, "beta": 108.03}, "sites": [["K", "2a", 0, 0, 0], ["K", "4g", 0, 0.3337, 0], ["La", "2d", 0, 0.5, 0.5], ["Nd", "4h", 0, 0.1667, 0.5], ["Te", "4i", 0.2349, 0, 0.7153], ["Te", "8j", 0.2402, 0.3316, 0.7152]]}}, "values": {"formation_energy_eV_per_atom": -1.698, "energy_above_hull_meV_per_atom": 0, "band_gap_eV": 1.65, "gap_is_direct": false, "least_direct_gap_eV": 2.1, "density_g_per_cm3": 4.85, "volume_Å3_per_atom": 37.38, "magnetic_order_without_4f_moments": "none", "formation_energy_with_spin_orbit_eV_per_atom": -1.685, "band_gap_with_spin_orbit_eV": 1.37, "least_direct_gap_with_spin_orbit_eV": 1.97, "dimensions_of_bonding": 3, "is_polar": false, "nearest_neighbours_Å": {"Nd–Te": 3.19, "La–Te": 3.23, "K–Te": 3.48}, "neighbours": {"K1": "6 Te (2 at 3.48 and 4 at 3.52 Å) [KTe₆ octahedron, angles 82 to 98°]", "K2": "6 Te (2 at 3.49, 2 at 3.51 and 2 at 3.52 Å) [KTe₆ octahedron, angles 82 to 98°]", "La": "6 Te at 3.23 Å [LaTe₆ octahedron]", "Nd": "6 Te at 3.19 Å [NdTe₆ octahedron]", "Te1": "2 Nd at 3.19 Å, 1 La at 3.23 Å and 3 K (1 at 3.48 and 2 at 3.51 Å)", "Te2": "2 Nd at 3.19 Å, 1 La at 3.23 Å and 3 K (1 at 3.49 and 2 at 3.52 Å)"}, "lowest_mixture_of_other_formulas": [{"formula": "KNdTe2", "space_group": "R-3m", "share_of_atoms": 0.667, "formation_energy_eV_per_atom": -1.675, "structure_is_from": "the Materials Project"}, {"formula": "KLaTe2", "space_group": "R-3m", "share_of_atoms": 0.333, "formation_energy_eV_per_atom": -1.745, "structure_is_from": "the Materials Project"}], "energy_above_that_mixture_meV_per_atom": 0}, "notes_on_the_results": {"notes": ["Through its 6 Te, La shares edges with 6 Nd. Through its 6 Te, Nd shares edges with 3 La and 3 Nd. That count leaves out K.", "No moments survive from a start with parallel spins.", "The band gap is indirect, from Γ to the zone-boundary point k = (0, 1, 0). The least direct gap lies at a point near k = (0, 0.83, 0). Here k is in the reciprocal axes of the conventional cell.", "In VASP's r²SCAN, the gap with spin–orbit coupling is 1.40 eV, against 1.68 eV without it. Its band edges weren't searched for again with spin–orbit coupling, so its gap with that may be too wide."], "on_the_method": {"known_error": "On compounds with a large volume per atom in our tests, it missed measured formation enthalpies by 0.06 eV per atom and volumes by 1.7% on average. Its competing phases and elements may have used any of our builds. Put on one zero, their energies agreed within 0.13 meV per atom in nine of ten, but about one magnetic run in fifty ended in another state."}}, "run_times": {"relaxation_and_ground_state": ["The learned potential PET-OMat, first guess at the structure, which DFT may not use (12 atoms): 9 s on 4 vCPUs (Intel Xeon).", "Our DFT code, r²SCAN+rVV10 single point (12 atoms, 3×3×3 k-mesh, spin-polarised): 35 s on 4 vCPUs (Intel Xeon).", "Our DFT code, r²SCAN+rVV10 relaxation, 2 runs (12 atoms): 13 s (3×3×3 k-mesh, 6 steps) and 15 s (100 k-points, 2 steps) on 16 vCPUs (Intel Xeon).", "Our DFT code, r²SCAN+rVV10 single point with band energies, 3 runs (12 atoms, 3×3×3 k-mesh): from 11 s (bands at 39 k-points) to 20 s (bands at 66 k-points) on 16 vCPUs (Intel Xeon), summing to 45 s."]}}